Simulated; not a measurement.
{"formula": "Sc3AsSe2", "space_group": "Immm", "property": "Bader charges", "method": {"name": "r²SCAN, with Bader's analysis of the density", "program": "our DFT code", "known_error": "In our tests on over 100 crystals, our DFT code's and VASP's mean charges of an element differed by 0.01 e in the median, and by about 0.3 e at most, in perchlorates, where our DFT code's match a calculation with all the electrons."}, "notes": ["A Bader charge is not an oxidation state: in a salt it's usually smaller, and in an alloy it also counts how the atoms share the space.", "Our own script averages the atoms' charges, and gives any maximum of the density on a bond between two like atoms of a non-metal or metalloid to those atoms.", "Electrons between the atoms, as in an electride, count as an atom's unless the density has a maximum there."], "values": {"mean_charges_e": {"Sc": 1.62, "As": -1.88, "Se": -1.49}, "mean_basin_volumes_Å3": {"Sc": 11.4, "As": 30.0, "Se": 29.3}}, "structure": {"cell": {"a": 3.866, "b": 5.447, "c": 11.658}, "sites": [["Sc", "2a", 0, 0, 0], ["Sc", "4i", 0, 0, 0.3431], ["As", "2d", 0.5, 0, 0.5], ["Se", "4j", 0.5, 0, 0.1691]], "relaxed_in": "r²SCAN", "starting_structure": "a calculated one from the Alexandria database"}, "ground_state": {"method": "r²SCAN", "program": "our DFT code", "energy_above_hull_meV_per_atom": 6, "magnetic_order": "none"}, "run_times": {"this_property": ["Our DFT code, r²SCAN single point with Bader charges (6 atoms, 960 k-points): 18 s on 4 vCPUs (AMD EPYC)."]}}